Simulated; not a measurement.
{"formula": "NaLiMoF6", "space_group": "C2/c", "property": "Bader charges", "method": {"name": "r²SCAN+U (U = 2.7 eV on Mo), with Bader's analysis of the density", "program": "our DFT code", "known_error": "In our tests on over 100 crystals, our DFT code's and VASP's mean charges of an element differed by 0.01 e in the median, and by about 0.3 e at most, in perchlorates, where our DFT code's match a calculation with all the electrons."}, "notes": ["A Bader charge is not an oxidation state: in a salt it's usually smaller, and in an alloy it also counts how the atoms share the space.", "Our own script averages the atoms' charges, and gives any maximum of the density on a bond between two like atoms of a non-metal or metalloid to those atoms.", "The remaining notes are on the crystal's structure and ground state.", "The gap in r²SCAN+U may be too narrow, but a U on Mo or W can also open a gap in a crystal that is really a metal.", "r²SCAN+U can choose the wrong magnetic order, or give one to a crystal that really has none.", "With a U, an order of the d orbitals can distort a crystal far more than it really does."], "caution": "The crystal's structure or ground state is in some doubt; see the notes after the results.", "values": {"mean_charges_e": {"Na": 0.92, "Li": 0.92, "Mo": 2.63, "F": -0.74}, "mean_basin_volumes_Å3": {"Na": 8.3, "Li": 2.9, "Mo": 10.6, "F": 15.5}}, "structure": {"cell": {"a": 5.318, "b": 8.945, "c": 9.678, "beta": 90.12}, "sites": [["Na", "4a", 0, 0, 0], ["Li", "4e", 0, 0.322, 0.25], ["Mo", "4e", 0, 0.6643, 0.25], ["F", "8f", 0.144, 0.4991, 0.8582], ["F", "8f", 0.17, 0.1866, 0.8619], ["F", "8f", 0.1792, 0.1726, 0.3594]], "relaxed_in": "r²SCAN+U (U = 2.7 eV on Mo)", "starting_structure": "a calculated one from the Alexandria database"}, "ground_state": {"method": "r²SCAN+U", "program": "our DFT code", "energy_above_hull_meV_per_atom": 14, "magnetic_order": "ferromagnetic", "kind_of_order_is_decided_in_this_method": false}, "notes_on_the_results": {"notes": ["The remaining notes are on the crystal's structure and ground state.", "The crystal's relaxation began in space group P-31c with 18 atoms in the primitive cell, and didn't keep that symmetry.", "The magnetic order is undecided, since the lowest states are too close to rank with confidence."]}, "run_times": {"this_property": ["Our DFT code, r²SCAN+U single point with Bader charges (18 atoms, 180 k-points, spin-polarised): 24 s on 16 vCPUs (AMD EPYC)."]}}